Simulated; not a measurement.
{"formula": "V2Pd8Al", "space_group": "C2/m", "property": "relaxed structure and formation energy", "method": {"name": "r²SCAN", "program": "dft", "known_error": "On magnetic metals in our tests, it missed measured formation enthalpies by 0.08 eV per atom and volumes by 2% on average. Its competing phases and elements may have used any of our builds. Put on one zero, their energies agreed within 0.13 meV per atom in nine of ten, but about one magnetic run in fifty ended in another state."}, "notes": ["A learned potential took the relaxation's first steps, and DFT finished it. No distortion of lower symmetry was looked for, except any that an order of spins or orbitals brings, so the crystal may be unstable against one.", "The hull is built from a list of measured and predicted phases of these elements, in the same method. Most of those were relaxed by a learned potential and then loosely by DFT, which in a few left the potential's cell as it was.", "In our tests the cohesive energies of 22 transition metals missed by 0.4 eV per atom on average, and a compound carries its elements' errors in proportion.", "The states at the Fermi level are averaged over about 0.1 eV.", "A label such as Pd1 counts that element's sites, in the structure's order.", "The formation energy is relative to bcc V, fcc Pd (ferromagnetic in r²SCAN, unlike the real metal; the moments lower that metal by about 10 meV per Pd atom) and fcc Al.", "Our list of phases has no other structure of this formula, so none was compared.", "A non-collinear magnetic order, of which none was calculated, may be lower.", "r²SCAN can give a metal moments that are too large, or that the real one lacks, and can choose the wrong order."], "structure": {"cell": {"a": 13.897, "b": 3.929, "c": 6.074, "beta": 104.47}, "sites": [["V", "4i", 0.2762, 0, 0.3545], ["Pd", "4i", 0.0963, 0, 0.458], ["Pd", "4i", 0.1787, 0, 0.9184], ["Pd", "4i", 0.3549, 0, 0.801], ["Pd", "4i", 0.4568, 0, 0.2621], ["Al", "2a", 0, 0, 0]], "relaxed_in": "r²SCAN", "before_relaxation": {"source": "a calculated one from the Alexandria database", "space_group": "C2/m", "cell": {"a": 13.945, "b": 3.949, "c": 6.139, "beta": 104.73}, "sites": [["V", "4i", 0.2757, 0, 0.3533], ["Pd", "4i", 0.0982, 0, 0.4608], ["Pd", "4i", 0.1793, 0, 0.9192], ["Pd", "4i", 0.3534, 0, 0.797], ["Pd", "4i", 0.4565, 0, 0.2621], ["Al", "2a", 0, 0, 0]]}}, "values": {"formation_energy_eV_per_atom": -0.379, "energy_above_hull_meV_per_atom": 49, "cohesive_energy_eV_per_atom": 4.54, "band_gap_eV": 0.0, "states_at_fermi_level_per_eV_per_atom": 0.74, "unenhanced_sommerfeld_coefficient_mJ_per_K2_per_mol_of_atoms": 1.75, "density_g_per_cm3": 10.14, "volume_Å3_per_atom": 14.6, "magnetic_order": "antiferromagnetic", "kind_of_order_is_decided_in_this_method": true, "net_moment_μB_per_formula_unit": 0.0, "dimensions_of_bonding": 3, "is_polar": false, "nearest_neighbours_Å": {"Pd–Al": 2.65, "V–Pd": 2.66}, "neighbours": {"V": "10 Pd at 2.66 to 2.74 Å and 2 V at 2.86 Å [cuboctahedron]", "Pd1": "3 V (2 at 2.70 and 1 at 2.73 Å), 8 Pd at 2.71 to 2.85 Å and 1 Al at 2.77 Å [cuboctahedron]", "Pd2": "1 Al at 2.65 Å, 3 V (1 at 2.66 and 2 at 2.74 Å) and 8 Pd at 2.72 to 2.79 Å [cuboctahedron]", "Pd3": "3 V (1 at 2.66 and 2 at 2.69 Å), 7 Pd at 2.71 to 2.80 Å and 2 Al at 2.86 Å [cuboctahedron]", "Pd4": "2 Al at 2.69 Å, 1 V at 2.71 Å and 9 Pd at 2.74 to 2.84 Å [cuboctahedron]", "Al": "12 Pd at 2.65 to 2.86 Å [cuboctahedron]"}, "shortest_distances_of_other_pairs_Å": {"V–Al": 3.9, "Al–Al": 3.93}, "lowest_mixture_of_other_formulas": [{"formula": "VPd3", "space_group": "I4/mmm", "share_of_atoms": 0.727, "formation_energy_eV_per_atom": -0.278, "structure_is_from": "the Materials Project"}, {"formula": "Pd2Al", "space_group": "Pnma", "share_of_atoms": 0.273, "formation_energy_eV_per_atom": -0.828, "structure_is_from": "the Materials Project"}], "energy_above_that_mixture_meV_per_atom": 49}, "run_times": {"relaxation_and_ground_state": ["The learned potential PET-OMat, first guess at the structure, which DFT may not use (11 atoms): 15 s on 4 vCPUs (AMD EPYC).", "r²SCAN single point, 2 runs (11 atoms): 19 s (200 k-points, light settings) and 23 s (72 k-points, spin-polarised) on 4 vCPUs (Intel Xeon).", "r²SCAN single point, 20 runs (spin-polarised): from 6 s (11 atoms, 200 k-points, light settings) to 59 s (22 atoms, 120 k-points, light settings) on 16 vCPUs, summing to 9.1 min.", "r²SCAN relaxation, 2 runs (spin-polarised, 5 steps): 15 s (11 atoms, 240 k-points) and 38 s (22 atoms, 5×5×5 k-mesh) on 16 vCPUs (AMD EPYC).", "r²SCAN single point with band energies, 2 runs (22 atoms, 320 k-points, spin-polarised): 1.8 min (bands at 210 k-points) and 1.9 min (bands at 211 k-points) on 16 vCPUs (AMD EPYC).", "Together these used 3.7 vCPU-hours."]}}